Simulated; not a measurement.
{"series": "A molecule breaks one of a surface atom's bonds (the proton's relay: none; the surface: Ge(111), with one Cl on each top Ge atom; the site: 1; the bond: to Cl; the atom's end groups: Cl; the atom's bonds to the solid: 3)", "what_changes": "the etchant", "about": "These values are gathered from the members' own records, and the series may have further members that aren't given here. A pair of members is compared in the methods that have both. The methods disagree on it if two put it in opposite orders, each by more than any stated margin, and it's otherwise too close to tell if one is within that margin. Signs are counted likewise. A percentage is null where the mean size is within the margin. Agreement between methods doesn't show that they're right.", "quantities": [{"quantity": "the barrier from the lowest earlier minimum on the surface to the saddle, in eV", "methods_and_checks": ["Plane-wave PAW DFT on slabs in VASP 6.6.1, with no zero-point terms. A learned potential proposed the structures, r²SCAN+rVV10 converged them, and any other method is a single point on those. Where 17 saddles from the same search were set against experiments, mostly for small molecules on silicon and metals, r²SCAN+rVV10's energy from the gas was off by 0.38 eV on average (70% of their mean size), and too low in 16. Against seven measured activation energies of eliminations from silanes, halodisilanes and germanes in the gas, r²SCAN+rVV10 with zero-point terms was off by 0.18 eV on average (8%), and missed our mark on the changes between like reactions (0.28 eV off, or about 100% of their mean size). On those molecules ωB97M-V (7%) and CCSD(T) (5%) met our marks. The highest step of one atom's removal didn't predict the measured activation energies of eight whole etches of Si and SiO₂, and missed our mark. Three of those, all by halogens or their atoms, had a stage for which no path to a stable product was found, and the other five were off by 0.8 eV on average (about 80%). These checks, and any counts of repeated searches, are from calculations in our DFT code, another code. The quickest 26 of 28 steps that were searched afresh in both codes had the same sort of outcome, though in one a search found only a part of the path. Their r²SCAN+rVV10 barriers and other energies differed by a mean 0.018 eV (under 2%), and by at most 0.05 eV but for two reaction energies (0.13 and 0.28 eV), whose searches probably found different products. The other 2 weren't compared. RPBE has no dispersion term, so can put a state that dispersion binds, as it does a large adsorbed molecule, far too high. The methods' agreement is therefore also counted without it. A value “on a cluster” is a hybrid's on the slab, corrected to the named method on a cluster that is cut from it, and so isn't independent of that hybrid's."], "members": [{"member": "HF", "r²SCAN+rVV10": 1.12, "CCSD(T) on a cluster": 1.51, "HSE06-D3(BJ)": 1.33, "rev-vdW-DF2": 1.04, "RPBE": 1.41, "ωB97M-V on a cluster": 1.34}, {"member": "H₂O", "r²SCAN+rVV10": 0.84, "CCSD(T) on a cluster": 1.08, "HSE06-D3(BJ)": 0.99, "rev-vdW-DF2": 0.78, "RPBE": 1.36, "ωB97M-V on a cluster": 1.0}, {"member": "MeOH", "r²SCAN+rVV10": 1.11, "CCSD(T) on a cluster": 1.28, "HSE06-D3(BJ)": 1.23, "rev-vdW-DF2": 0.99, "RPBE": 1.89, "ωB97M-V on a cluster": 1.2}, {"member": "NH₃", "note": "Its own record lists a doubt.", "r²SCAN+rVV10": 0.68, "HSE06-D3(BJ)": 0.73, "rev-vdW-DF2": 0.82, "RPBE": 1.09, "ωB97M-V on a cluster": 0.85}], "agreement": {"margin": 0.03, "all methods but CCSD(T) on a cluster and RPBE and ωB97M-V on a cluster": {"on_each_member's_sign": {"agree": 4, "disagree": 0}, "on_each_pair's_order": {"agree": 4, "disagree": 1, "too_close_to_tell": 1}}, "all methods": {"on_each_member's_sign": {"agree": 4, "disagree": 0}, "on_each_pair's_order": {"agree": 4, "disagree": 2}}, "HSE06-D3(BJ) against r²SCAN+rVV10": {"on_each_member's_sign": {"agree": 4, "disagree": 0}, "on_each_pair's_order": {"agree": 5, "disagree": 0, "too_close_to_tell": 1}, "mean_difference": 0.132, "mean_absolute_difference_as_percent_of_the_mean_size": 14.1, "mean_absolute_difference_in_changes_between_members_as_percent_of_their_mean_size": 32.1}, "rev-vdW-DF2 against r²SCAN+rVV10": {"on_each_member's_sign": {"agree": 4, "disagree": 0}, "on_each_pair's_order": {"agree": 4, "disagree": 1, "too_close_to_tell": 1}, "mean_difference": -0.03, "mean_absolute_difference_as_percent_of_the_mean_size": 10.7, "mean_absolute_difference_in_changes_between_members_as_percent_of_their_mean_size": 50.3}, "RPBE against r²SCAN+rVV10": {"on_each_member's_sign": {"agree": 4, "disagree": 0}, "on_each_pair's_order": {"agree": 5, "disagree": 0, "too_close_to_tell": 1}, "mean_difference": 0.5, "mean_absolute_difference_as_percent_of_the_mean_size": 53.3, "mean_absolute_difference_in_changes_between_members_as_percent_of_their_mean_size": 99.4}, "ωB97M-V on a cluster against r²SCAN+rVV10": {"on_each_member's_sign": {"agree": 4, "disagree": 0}, "on_each_pair's_order": {"agree": 5, "disagree": 0, "too_close_to_tell": 1}, "mean_difference": 0.16, "mean_absolute_difference_as_percent_of_the_mean_size": 17.1, "mean_absolute_difference_in_changes_between_members_as_percent_of_their_mean_size": 25.2}, "CCSD(T) on a cluster against r²SCAN+rVV10": {"on_each_member's_sign": {"agree": 3, "disagree": 0}, "on_each_pair's_order": {"agree": 2, "disagree": 0, "too_close_to_tell": 1}, "mean_difference": 0.267, "mean_absolute_difference_as_percent_of_the_mean_size": 26.1, "mean_absolute_difference_in_changes_between_members_as_percent_of_their_mean_size": 78.6}}}, {"quantity": "the largest rise on the whole way from the reactants to the products, any desorption included, in eV", "methods_and_checks": ["Plane-wave PAW DFT on slabs in VASP 6.6.1, with no zero-point terms. A learned potential proposed the structures, r²SCAN+rVV10 converged them, and any other method is a single point on those. Where 17 saddles from the same search were set against experiments, mostly for small molecules on silicon and metals, r²SCAN+rVV10's energy from the gas was off by 0.38 eV on average (70% of their mean size), and too low in 16. Against seven measured activation energies of eliminations from silanes, halodisilanes and germanes in the gas, r²SCAN+rVV10 with zero-point terms was off by 0.18 eV on average (8%), and missed our mark on the changes between like reactions (0.28 eV off, or about 100% of their mean size). On those molecules ωB97M-V (7%) and CCSD(T) (5%) met our marks. The highest step of one atom's removal didn't predict the measured activation energies of eight whole etches of Si and SiO₂, and missed our mark. Three of those, all by halogens or their atoms, had a stage for which no path to a stable product was found, and the other five were off by 0.8 eV on average (about 80%). These checks, and any counts of repeated searches, are from calculations in our DFT code, another code. The quickest 26 of 28 steps that were searched afresh in both codes had the same sort of outcome, though in one a search found only a part of the path. Their r²SCAN+rVV10 barriers and other energies differed by a mean 0.018 eV (under 2%), and by at most 0.05 eV but for two reaction energies (0.13 and 0.28 eV), whose searches probably found different products. The other 2 weren't compared. RPBE has no dispersion term, so can put a state that dispersion binds, as it does a large adsorbed molecule, far too high. The methods' agreement is therefore also counted without it. A value “on a cluster” is a hybrid's on the slab, corrected to the named method on a cluster that is cut from it, and so isn't independent of that hybrid's."], "members": [{"member": "HF", "r²SCAN+rVV10": 1.12, "CCSD(T) on a cluster": 1.51, "HSE06-D3(BJ)": 1.33, "rev-vdW-DF2": 1.04, "RPBE": 1.41, "ωB97M-V on a cluster": 1.34}, {"member": "H₂O", "r²SCAN+rVV10": 0.84, "CCSD(T) on a cluster": 1.08, "HSE06-D3(BJ)": 0.99, "rev-vdW-DF2": 0.78, "RPBE": 1.41, "ωB97M-V on a cluster": 1.0}, {"member": "MeOH", "r²SCAN+rVV10": 1.11, "CCSD(T) on a cluster": 1.28, "HSE06-D3(BJ)": 1.23, "rev-vdW-DF2": 0.99, "RPBE": 1.99, "ωB97M-V on a cluster": 1.2}, {"member": "NH₃", "note": "Its own record lists a doubt.", "r²SCAN+rVV10": 0.73, "HSE06-D3(BJ)": 0.75, "rev-vdW-DF2": 0.87, "RPBE": 1.15, "ωB97M-V on a cluster": 0.85}], "agreement": {"margin": 0.03, "all methods but CCSD(T) on a cluster and RPBE and ωB97M-V on a cluster": {"on_each_member's_sign": {"agree": 4, "disagree": 0}, "on_each_pair's_order": {"agree": 4, "disagree": 1, "too_close_to_tell": 1}}, "all methods": {"on_each_member's_sign": {"agree": 4, "disagree": 0}, "on_each_pair's_order": {"agree": 3, "disagree": 2, "too_close_to_tell": 1}}, "HSE06-D3(BJ) against r²SCAN+rVV10": {"on_each_member's_sign": {"agree": 4, "disagree": 0}, "on_each_pair's_order": {"agree": 5, "disagree": 0, "too_close_to_tell": 1}, "mean_difference": 0.125, "mean_absolute_difference_as_percent_of_the_mean_size": 13.2, "mean_absolute_difference_in_changes_between_members_as_percent_of_their_mean_size": 41.7}, "rev-vdW-DF2 against r²SCAN+rVV10": {"on_each_member's_sign": {"agree": 4, "disagree": 0}, "on_each_pair's_order": {"agree": 4, "disagree": 1, "too_close_to_tell": 1}, "mean_difference": -0.03, "mean_absolute_difference_as_percent_of_the_mean_size": 10.5, "mean_absolute_difference_in_changes_between_members_as_percent_of_their_mean_size": 55.6}, "RPBE against r²SCAN+rVV10": {"on_each_member's_sign": {"agree": 4, "disagree": 0}, "on_each_pair's_order": {"agree": 4, "disagree": 0, "too_close_to_tell": 2}, "mean_difference": 0.54, "mean_absolute_difference_as_percent_of_the_mean_size": 56.8, "mean_absolute_difference_in_changes_between_members_as_percent_of_their_mean_size": 133.3}, "ωB97M-V on a cluster against r²SCAN+rVV10": {"on_each_member's_sign": {"agree": 4, "disagree": 0}, "on_each_pair's_order": {"agree": 5, "disagree": 0, "too_close_to_tell": 1}, "mean_difference": 0.147, "mean_absolute_difference_as_percent_of_the_mean_size": 15.5, "mean_absolute_difference_in_changes_between_members_as_percent_of_their_mean_size": 29.9}, "CCSD(T) on a cluster against r²SCAN+rVV10": {"on_each_member's_sign": {"agree": 3, "disagree": 0}, "on_each_pair's_order": {"agree": 2, "disagree": 0, "too_close_to_tell": 1}, "mean_difference": 0.267, "mean_absolute_difference_as_percent_of_the_mean_size": 26.1, "mean_absolute_difference_in_changes_between_members_as_percent_of_their_mean_size": 78.6}}}, {"quantity": "the saddle's energy from the gas, in eV", "methods_and_checks": ["Plane-wave PAW DFT on slabs in VASP 6.6.1, with no zero-point terms. A learned potential proposed the structures, r²SCAN+rVV10 converged them, and any other method is a single point on those. Where 17 saddles from the same search were set against experiments, mostly for small molecules on silicon and metals, r²SCAN+rVV10's energy from the gas was off by 0.38 eV on average (70% of their mean size), and too low in 16. Against seven measured activation energies of eliminations from silanes, halodisilanes and germanes in the gas, r²SCAN+rVV10 with zero-point terms was off by 0.18 eV on average (8%), and missed our mark on the changes between like reactions (0.28 eV off, or about 100% of their mean size). On those molecules ωB97M-V (7%) and CCSD(T) (5%) met our marks. The highest step of one atom's removal didn't predict the measured activation energies of eight whole etches of Si and SiO₂, and missed our mark. Three of those, all by halogens or their atoms, had a stage for which no path to a stable product was found, and the other five were off by 0.8 eV on average (about 80%). These checks, and any counts of repeated searches, are from calculations in our DFT code, another code. The quickest 26 of 28 steps that were searched afresh in both codes had the same sort of outcome, though in one a search found only a part of the path. Their r²SCAN+rVV10 barriers and other energies differed by a mean 0.018 eV (under 2%), and by at most 0.05 eV but for two reaction energies (0.13 and 0.28 eV), whose searches probably found different products. The other 2 weren't compared. RPBE has no dispersion term, so can put a state that dispersion binds, as it does a large adsorbed molecule, far too high. The methods' agreement is therefore also counted without it. A value “on a cluster” is a hybrid's on the slab, corrected to the named method on a cluster that is cut from it, and so isn't independent of that hybrid's."], "members": [{"member": "HF", "r²SCAN+rVV10": 0.95, "CCSD(T) on a cluster": 1.4, "HSE06-D3(BJ)": 1.2, "rev-vdW-DF2": 0.91, "RPBE": 1.44, "ωB97M-V on a cluster": 1.22}, {"member": "H₂O", "r²SCAN+rVV10": 0.7, "CCSD(T) on a cluster": 0.98, "HSE06-D3(BJ)": 0.87, "rev-vdW-DF2": 0.67, "RPBE": 1.41, "ωB97M-V on a cluster": 0.9}, {"member": "MeOH", "r²SCAN+rVV10": 0.89, "CCSD(T) on a cluster": 1.09, "HSE06-D3(BJ)": 1.04, "rev-vdW-DF2": 0.81, "RPBE": 1.99, "ωB97M-V on a cluster": 1.01}, {"member": "NH₃", "note": "Its own record lists a doubt.", "r²SCAN+rVV10": 0.54, "HSE06-D3(BJ)": 0.6, "rev-vdW-DF2": 0.54, "RPBE": 1.15, "ωB97M-V on a cluster": 0.73}], "agreement": {"margin": 0.03, "all methods but CCSD(T) on a cluster and RPBE and ωB97M-V on a cluster": {"on_each_member's_sign": {"agree": 4, "disagree": 0}, "on_each_pair's_order": {"agree": 6, "disagree": 0}}, "all methods": {"on_each_member's_sign": {"agree": 4, "disagree": 0}, "on_each_pair's_order": {"agree": 4, "disagree": 1, "too_close_to_tell": 1}}, "HSE06-D3(BJ) against r²SCAN+rVV10": {"on_each_member's_sign": {"agree": 4, "disagree": 0}, "on_each_pair's_order": {"agree": 6, "disagree": 0}, "mean_difference": 0.158, "mean_absolute_difference_as_percent_of_the_mean_size": 20.5, "mean_absolute_difference_in_changes_between_members_as_percent_of_their_mean_size": 41.5}, "rev-vdW-DF2 against r²SCAN+rVV10": {"on_each_member's_sign": {"agree": 4, "disagree": 0}, "on_each_pair's_order": {"agree": 6, "disagree": 0}, "mean_difference": -0.0375, "mean_absolute_difference_as_percent_of_the_mean_size": 4.9, "mean_absolute_difference_in_changes_between_members_as_percent_of_their_mean_size": 17.6}, "RPBE against r²SCAN+rVV10": {"on_each_member's_sign": {"agree": 4, "disagree": 0}, "on_each_pair's_order": {"agree": 4, "disagree": 1, "too_close_to_tell": 1}, "mean_difference": 0.728, "mean_absolute_difference_as_percent_of_the_mean_size": 94.5, "mean_absolute_difference_in_changes_between_members_as_percent_of_their_mean_size": 135.9}, "ωB97M-V on a cluster against r²SCAN+rVV10": {"on_each_member's_sign": {"agree": 4, "disagree": 0}, "on_each_pair's_order": {"agree": 6, "disagree": 0}, "mean_difference": 0.195, "mean_absolute_difference_as_percent_of_the_mean_size": 25.3, "mean_absolute_difference_in_changes_between_members_as_percent_of_their_mean_size": 32.4}, "CCSD(T) on a cluster against r²SCAN+rVV10": {"on_each_member's_sign": {"agree": 3, "disagree": 0}, "on_each_pair's_order": {"agree": 3, "disagree": 0}, "mean_difference": 0.31, "mean_absolute_difference_as_percent_of_the_mean_size": 36.6, "mean_absolute_difference_in_changes_between_members_as_percent_of_their_mean_size": 100.0}}}, {"quantity": "the adsorption energy, in eV", "methods_and_checks": ["Plane-wave PAW DFT on slabs in VASP 6.6.1, with no zero-point terms. A learned potential proposed the structures, r²SCAN+rVV10 converged them, and any other method is a single point on those. Where 17 saddles from the same search were set against experiments, mostly for small molecules on silicon and metals, r²SCAN+rVV10's energy from the gas was off by 0.38 eV on average (70% of their mean size), and too low in 16. Against seven measured activation energies of eliminations from silanes, halodisilanes and germanes in the gas, r²SCAN+rVV10 with zero-point terms was off by 0.18 eV on average (8%), and missed our mark on the changes between like reactions (0.28 eV off, or about 100% of their mean size). On those molecules ωB97M-V (7%) and CCSD(T) (5%) met our marks. The highest step of one atom's removal didn't predict the measured activation energies of eight whole etches of Si and SiO₂, and missed our mark. Three of those, all by halogens or their atoms, had a stage for which no path to a stable product was found, and the other five were off by 0.8 eV on average (about 80%). These checks, and any counts of repeated searches, are from calculations in our DFT code, another code. The quickest 26 of 28 steps that were searched afresh in both codes had the same sort of outcome, though in one a search found only a part of the path. Their r²SCAN+rVV10 barriers and other energies differed by a mean 0.018 eV (under 2%), and by at most 0.05 eV but for two reaction energies (0.13 and 0.28 eV), whose searches probably found different products. The other 2 weren't compared. RPBE has no dispersion term, so can put a state that dispersion binds, as it does a large adsorbed molecule, far too high. The methods' agreement is therefore also counted without it. A value “on a cluster” is a hybrid's on the slab, corrected to the named method on a cluster that is cut from it, and so isn't independent of that hybrid's."], "members": [{"member": "HF", "r²SCAN+rVV10": -0.17, "CCSD(T) on a cluster": -0.11, "HSE06-D3(BJ)": -0.13, "rev-vdW-DF2": -0.13, "RPBE": 0.02, "ωB97M-V on a cluster": -0.12}, {"member": "H₂O", "r²SCAN+rVV10": -0.14, "CCSD(T) on a cluster": -0.11, "HSE06-D3(BJ)": -0.12, "rev-vdW-DF2": -0.11, "RPBE": 0.05, "ωB97M-V on a cluster": -0.11}, {"member": "MeOH", "r²SCAN+rVV10": -0.22, "CCSD(T) on a cluster": -0.19, "HSE06-D3(BJ)": -0.19, "rev-vdW-DF2": -0.18, "RPBE": 0.11, "ωB97M-V on a cluster": -0.19}, {"member": "NH₃", "note": "Its own record lists a doubt.", "r²SCAN+rVV10": -0.14, "HSE06-D3(BJ)": -0.13, "rev-vdW-DF2": -0.12, "RPBE": 0.06, "ωB97M-V on a cluster": -0.12}], "agreement": {"margin": 0.03, "all methods but CCSD(T) on a cluster and RPBE and ωB97M-V on a cluster": {"on_each_member's_sign": {"agree": 4, "disagree": 0}, "on_each_pair's_order": {"agree": 3, "disagree": 0, "too_close_to_tell": 3}}, "all methods": {"on_each_member's_sign": {"agree": 0, "disagree": 3, "too_close_to_tell": 1}, "on_each_pair's_order": {"agree": 0, "disagree": 3, "too_close_to_tell": 3}}, "HSE06-D3(BJ) against r²SCAN+rVV10": {"on_each_member's_sign": {"agree": 4, "disagree": 0}, "on_each_pair's_order": {"agree": 3, "disagree": 0, "too_close_to_tell": 3}, "mean_difference": 0.025, "mean_absolute_difference_as_percent_of_the_mean_size": 14.9, "mean_absolute_difference_in_changes_between_members_as_percent_of_their_mean_size": 37.0}, "rev-vdW-DF2 against r²SCAN+rVV10": {"on_each_member's_sign": {"agree": 4, "disagree": 0}, "on_each_pair's_order": {"agree": 3, "disagree": 0, "too_close_to_tell": 3}, "mean_difference": 0.0325, "mean_absolute_difference_as_percent_of_the_mean_size": 19.4, "mean_absolute_difference_in_changes_between_members_as_percent_of_their_mean_size": 25.9}, "RPBE against r²SCAN+rVV10": {"on_each_member's_sign": {"agree": 0, "disagree": 3, "too_close_to_tell": 1}, "on_each_pair's_order": {"agree": 0, "disagree": 3, "too_close_to_tell": 3}, "mean_difference": 0.228, "mean_absolute_difference_as_percent_of_the_mean_size": 135.8, "mean_absolute_difference_in_changes_between_members_as_percent_of_their_mean_size": 159.3}, "ωB97M-V on a cluster against r²SCAN+rVV10": {"on_each_member's_sign": {"agree": 4, "disagree": 0}, "on_each_pair's_order": {"agree": 3, "disagree": 0, "too_close_to_tell": 3}, "mean_difference": 0.0325, "mean_absolute_difference_as_percent_of_the_mean_size": 19.4, "mean_absolute_difference_in_changes_between_members_as_percent_of_their_mean_size": 33.3}, "CCSD(T) on a cluster against r²SCAN+rVV10": {"on_each_member's_sign": {"agree": 3, "disagree": 0}, "on_each_pair's_order": {"agree": 2, "disagree": 0, "too_close_to_tell": 1}, "mean_difference": 0.04, "mean_absolute_difference_as_percent_of_the_mean_size": 22.6, "mean_absolute_difference_in_changes_between_members_as_percent_of_their_mean_size": 37.5}}}, {"quantity": "the reaction energy, in eV", "methods_and_checks": ["Plane-wave PAW DFT on slabs in VASP 6.6.1, with no zero-point terms. A learned potential proposed the structures, r²SCAN+rVV10 converged them, and any other method is a single point on those. Where 17 saddles from the same search were set against experiments, mostly for small molecules on silicon and metals, r²SCAN+rVV10's energy from the gas was off by 0.38 eV on average (70% of their mean size), and too low in 16. Against seven measured activation energies of eliminations from silanes, halodisilanes and germanes in the gas, r²SCAN+rVV10 with zero-point terms was off by 0.18 eV on average (8%), and missed our mark on the changes between like reactions (0.28 eV off, or about 100% of their mean size). On those molecules ωB97M-V (7%) and CCSD(T) (5%) met our marks. The highest step of one atom's removal didn't predict the measured activation energies of eight whole etches of Si and SiO₂, and missed our mark. Three of those, all by halogens or their atoms, had a stage for which no path to a stable product was found, and the other five were off by 0.8 eV on average (about 80%). These checks, and any counts of repeated searches, are from calculations in our DFT code, another code. The quickest 26 of 28 steps that were searched afresh in both codes had the same sort of outcome, though in one a search found only a part of the path. Their r²SCAN+rVV10 barriers and other energies differed by a mean 0.018 eV (under 2%), and by at most 0.05 eV but for two reaction energies (0.13 and 0.28 eV), whose searches probably found different products. The other 2 weren't compared. RPBE has no dispersion term, so can put a state that dispersion binds, as it does a large adsorbed molecule, far too high. The methods' agreement is therefore also counted without it. A value “on a cluster” is a hybrid's on the slab, corrected to the named method on a cluster that is cut from it, and so isn't independent of that hybrid's."], "members": [{"member": "HF", "r²SCAN+rVV10": 0.35, "CCSD(T) on a cluster": 0.43, "HSE06-D3(BJ)": 0.49, "rev-vdW-DF2": 0.38, "RPBE": 0.16, "ωB97M-V on a cluster": 0.4}, {"member": "H₂O", "r²SCAN+rVV10": 0.52, "CCSD(T) on a cluster": 0.54, "HSE06-D3(BJ)": 0.62, "rev-vdW-DF2": 0.52, "RPBE": 0.4, "ωB97M-V on a cluster": 0.57}, {"member": "MeOH", "r²SCAN+rVV10": 0.43, "CCSD(T) on a cluster": 0.4, "HSE06-D3(BJ)": 0.51, "rev-vdW-DF2": 0.42, "RPBE": 0.59, "ωB97M-V on a cluster": 0.45}, {"member": "NH₃", "note": "Its own record lists a doubt.", "r²SCAN+rVV10": 0.6, "HSE06-D3(BJ)": 0.62, "rev-vdW-DF2": 0.59, "RPBE": 0.58, "ωB97M-V on a cluster": 0.58}], "agreement": {"margin": 0.03, "all methods but CCSD(T) on a cluster and RPBE and ωB97M-V on a cluster": {"on_each_member's_sign": {"agree": 4, "disagree": 0}, "on_each_pair's_order": {"agree": 4, "disagree": 0, "too_close_to_tell": 2}}, "all methods": {"on_each_member's_sign": {"agree": 4, "disagree": 0}, "on_each_pair's_order": {"agree": 2, "disagree": 1, "too_close_to_tell": 3}}, "HSE06-D3(BJ) against r²SCAN+rVV10": {"on_each_member's_sign": {"agree": 4, "disagree": 0}, "on_each_pair's_order": {"agree": 4, "disagree": 0, "too_close_to_tell": 2}, "mean_difference": 0.085, "mean_absolute_difference_as_percent_of_the_mean_size": 17.9, "mean_absolute_difference_in_changes_between_members_as_percent_of_their_mean_size": 45.2}, "rev-vdW-DF2 against r²SCAN+rVV10": {"on_each_member's_sign": {"agree": 4, "disagree": 0}, "on_each_pair's_order": {"agree": 6, "disagree": 0}, "mean_difference": 0.0025, "mean_absolute_difference_as_percent_of_the_mean_size": 2.6, "mean_absolute_difference_in_changes_between_members_as_percent_of_their_mean_size": 15.5}, "RPBE against r²SCAN+rVV10": {"on_each_member's_sign": {"agree": 4, "disagree": 0}, "on_each_pair's_order": {"agree": 4, "disagree": 1, "too_close_to_tell": 1}, "mean_difference": -0.0425, "mean_absolute_difference_as_percent_of_the_mean_size": 25.8, "mean_absolute_difference_in_changes_between_members_as_percent_of_their_mean_size": 136.9}, "ωB97M-V on a cluster against r²SCAN+rVV10": {"on_each_member's_sign": {"agree": 4, "disagree": 0}, "on_each_pair's_order": {"agree": 5, "disagree": 0, "too_close_to_tell": 1}, "mean_difference": 0.025, "mean_absolute_difference_as_percent_of_the_mean_size": 7.4, "mean_absolute_difference_in_changes_between_members_as_percent_of_their_mean_size": 28.6}, "CCSD(T) on a cluster against r²SCAN+rVV10": {"on_each_member's_sign": {"agree": 3, "disagree": 0}, "on_each_pair's_order": {"agree": 2, "disagree": 0, "too_close_to_tell": 1}, "mean_difference": 0.0233, "mean_absolute_difference_as_percent_of_the_mean_size": 10.0, "mean_absolute_difference_in_changes_between_members_as_percent_of_their_mean_size": 64.7}}}]}